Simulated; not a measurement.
{"formula": "Y4AgSeS2", "space_group": "P2/m", "property": "Bader charges", "method": {"name": "r²SCAN, with Bader's analysis of the density", "program": "our DFT code", "known_error": "In our tests on over 100 crystals, our DFT code's and VASP's mean charges of an element differed by 0.01 e in the median, and by about 0.3 e at most, in perchlorates, where our DFT code's match a calculation with all the electrons."}, "notes": ["A Bader charge is not an oxidation state: in a salt it's usually smaller, and in an alloy it also counts how the atoms share the space.", "Our own script averages the atoms' charges, and gives any maximum of the density on a bond between two like atoms of a non-metal or metalloid to those atoms.", "Electrons between the atoms, as in an electride, count as an atom's unless the density has a maximum there."], "structure": {"cell": {"a": 6.952, "b": 3.964, "c": 7.056, "beta": 108.8}, "sites": [["Ag", "1a", 0, 0, 0], ["Y", "2m", 0.245, 0, 0.7337], ["Y", "2n", 0.2567, 0.5, 0.2656], ["Se", "1e", 0.5, 0.5, 0], ["S", "1f", 0, 0.5, 0.5], ["S", "1g", 0.5, 0, 0.5]], "relaxed_in": "r²SCAN", "starting_structure": "a calculated one from the Alexandria database"}, "values": {"mean_charges_e": {"Ag": -1.79, "Y": 1.71, "Se": -1.61, "S": -1.71}, "mean_basin_volumes_Å3": {"Ag": 33.3, "Y": 16.0, "Se": 31.5, "S": 27.7}}, "ground_state": {"method": "r²SCAN", "program": "our DFT code", "energy_above_hull_meV_per_atom": 54, "magnetic_order": "none"}, "run_times": {"this_property": ["Our DFT code, r²SCAN single point with Bader charges (8 atoms, 480 k-points): 11 s on 16 vCPUs (AMD EPYC)."]}}